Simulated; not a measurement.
{"formula": "Nb2VPd9", "space_group": "P4/mmm", "property": "altermagnetism and spin splitting", "method": {"name": "r²SCAN", "program": "dft", "known_error": "Its classing of a given order agreed with a second analysis for all 137 antiferromagnets in our tests, so it is as sure as the calculated order and structure."}, "notes": ["In the calculated order, spins are opposed in all of the V–V pairs at 3.94 Å and in none at 5.57 Å. The real crystal's pattern can be another.", "The remaining notes are on the crystal's structure and ground state.", "r²SCAN can give a metal moments that are too large, or that the real one lacks, and can choose the wrong order."], "structure": {"cell": {"a": 3.936, "c": 11.77}, "sites": [["Nb", "2g", 0, 0, 0.3266], ["V", "1a", 0, 0, 0], ["Pd", "1c", 0.5, 0.5, 0], ["Pd", "2e", 0, 0.5, 0.5], ["Pd", "2h", 0.5, 0.5, 0.3361], ["Pd", "4i", 0, 0.5, 0.1685]], "relaxed_in": "r²SCAN", "starting_structure": "a calculated one from the Alexandria database"}, "values": {"is_altermagnet": false, "largest_spin_moment_within_a_sphere_μB": 2.28}, "ground_state": {"method": "r²SCAN", "program": "dft", "energy_above_hull_meV_per_atom": 41, "magnetic_order": "antiferromagnetic"}, "notes_on_the_results": {"notes": ["It isn't an altermagnet, since a translation takes one spin's atoms to the other's, which makes the two spins' bands the same at every k-point. None of the orders that were searched is one."]}}